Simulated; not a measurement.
{"material": "amorphous SiO₂/largely crystalline HfO₂ with an oxide layer of 50% Hg and 50% Sc", "family": "dipole layers between amorphous silica and largely crystalline hafnia", "design": {"dopant": "Sc", "codopant": "Hg", "share": 50}, "added_cations_1e14_per_cm2": {"Hg": 3.63, "Sc": 3.63}, "method": "Learned potentials made this structure. NEP89 quenched the two films, and PET-MAD relaxed them, and then, with every mass set to 25 u, melted the middle of the stack at 5000 K, held it at 3200 K for 4.5 ps, cooled it to 1400 K in 9 ps and then to 100 K, and relaxed it. r²SCAN at 500 eV (PAW, Γ point, dipole correction) then relaxed it for up to 12 steps, towards 0.12 eV/Å. Atoms tagged 0 stayed where the potentials put them, and those tagged 2 moved as one body. The undoped stacks' and crystalline oxides' values were calculated beforehand in the DFT code, with the same PAW files. A threshold shift is the vacuum step of a blank, which is the same stack with a layer of HfO₂, less this stack's.", "check_against_measurements": "This method missed its check: for six elements, differences between mean shifts were 0.32 V off, where 0.25 was allowed and predicting no change gives 0.44. That supports a large change's direction, and not its size. The other quantities are unchecked. No measured shift was compared for Hg. Measured with Sc alone, in other stacks: −0.05 V for a whole film of its oxide, with fixed charge taken out (Adachi et al., ECS Transactions 11(4), 157, 2007).", "limits": "There is no silicon channel, gate metal or fixed charge, and the layer was put at the interface by hand. The potentials have no explicit long-range electrostatics. PET-MAD's energies favour large dipoles more than r²SCAN's do, so it probably exaggerates differences between layers. The slab's free faces can set its gap. The melt's height is fixed by an assumed volume for each oxide, which the added thickness mostly repeats.", "note": "This is one small glass. Its step scatters from glass to glass by 0.6 to 1.2 V, depending on the layer, so only the mean of many is a prediction. A state's shares are as the DFT code divides it among the atoms, and another division would give other shares.", "zero_of_the_shifts": "The blank only adds HfO₂ to HfO₂, which should shift nothing, yet its vacuum step lies 0.26 ± 0.05 V from that of the stack with no layer, for an unknown cause. So the zero of these shifts is unsure by about that much, and those from the blank were mostly more negative than the measured ones.", "r2SCAN": {"vacuum_step_hafnia_less_silica_eV": -2.054, "slab_gap_eV": 0.847, "highest_filled_state_shares": {"O": 0.91, "Si": 0.01, "Hf": 0.03, "Sc": 0.0, "Hg": 0.05}, "lowest_empty_state_shares": {"O": 0.46, "Si": 0.01, "Hf": 0.02, "Sc": 0.01, "Hg": 0.5}, "threshold_shift_V": 1.038, "largest_force_left_eV_per_angstrom": 0.394, "dopants": {"Hg": {"effective_coordination_number": 2.4, "oxygen_bond_angstrom": 2.11, "share_of_its_oxygens_on_Si": 0.38, "share_of_its_oxygens_on_Hf": 0.62}, "Sc": {"effective_coordination_number": 4.61, "oxygen_bond_angstrom": 2.044, "share_of_its_oxygens_on_Si": 0.55, "share_of_its_oxygens_on_Hf": 0.65}}, "Si_O_Si_bridges": 38, "oxygens_on_one_Si": 20, "O_O_bonds": 0}, "structure_from_the_learned_potentials": {"cell_angstrom": [10.5, 10.5, 29.0], "elements": "O Si O O O Si Si Si Si O O Si O O O O Si O O O O O O Si O Si O O O O O Si O O O O Si O O Si O O Si O Si Si O O O Si Si Si Si O Si Si O Si O O O Si Si O O O O O O O O O O Hf O O O Hf Hf Hf O O O Hf O O O O Hf Hf Hf Hf O Hf Hf O O O O O Hf Hf O O O Hf Hf Hf O O O O O O O Hf O O O O O O O Hf O O Hf Hf Hf O O Hf O O O O Hf O O O O O O Hf O Sc Hg O O O Hg O O Sc Hg O O Sc Hg O Sc O", "tags": "100111011111110000011000110101110111101010111000010100011101000001110001222211122121211111112122112221212221222211121112211212122111221122112212111111111111111111", "positions_angstrom": [[5.142, 1.22, 16.306], [4.524, 10.298, 5.888], [1.972, 4.996, 6.434], [3.307, 0.01, 9.84], [2.42, 5.946, 10.578], [7.247, 2.49, 13.232], [3.104, 3.962, 7.004], [3.053, 7.06, 11.594], [6.786, 1.149, 16.049], [1.041, 9.216, 9.708], [1.084, 3.095, 13.004], [2.07, 9.952, 10.74], [3.465, 3.983, 18.161], [7.502, 4.893, 10.865], [4.598, 0.019, 7.526], [3.506, 0.895, 5.225], [0.924, 6.164, 6.899], [7.426, 4.479, 6.281], [9.435, 8.549, 8.598], [3.531, 3.992, 13.485], [8.21, 3.771, 13.138], [1.912, 10.171, 6.83], [0.801, 6.593, 8.468], [9.848, 1.529, 6.232], [7.127, 2.198, 14.842], [9.402, 6.712, 14.911], [3.828, 8.836, 5.664], [9.706, 10.134, 12.044], [4.62, 3.964, 6.337], [1.925, 3.297, 10.461], [6.608, 6.592, 9.188], [0.183, 7.826, 9.383], [3.237, 8.404, 8.183], [7.815, 1.338, 12.23], [5.422, 6.958, 16.248], [2.571, 8.658, 11.619], [4.26, 5.8, 16.485], [7.57, 10.186, 7.481], [0.314, 5.953, 14.761], [2.565, 8.672, 6.708], [1.707, 0.798, 11.58], [9.697, 3.078, 6.639], [1.109, 2.369, 11.554], [7.489, 10.282, 15.637], [5.944, 7.598, 10.314], [2.15, 1.126, 6.108], [9.974, 0.565, 7.546], [9.91, 5.659, 6.515], [6.497, 2.114, 6.868], [3.002, 4.482, 10.1], [7.138, 0.727, 6.298], [9.06, 0.887, 11.281], [8.919, 4.444, 6.987], [8.658, 4.427, 8.606], [4.135, 9.626, 8.811], [7.243, 5.055, 9.308], [5.443, 8.955, 9.535], [4.817, 4.085, 12.559], [6.092, 4.233, 8.483], [5.736, 2.756, 12.692], [2.488, 2.455, 7.004], [8.942, 10.105, 8.364], [6.124, 3.7, 6.94], [1.508, 7.546, 6.225], [8.492, 1.073, 5.453], [7.091, 7.745, 11.459], [8.587, 0.28, 9.814], [10.128, 7.241, 10.751], [3.309, 4.565, 8.47], [6.03, 0.002, 5.352], [0.724, 1.404, 5.375], [4.349, 4.222, 10.982], [3.597, 2.657, 21.957], [5.347, 3.773, 22.238], [0.1, 5.183, 21.756], [5.34, 5.144, 23.707], [0.167, 6.975, 18.173], [7.011, 0.13, 19.559], [9.014, 2.67, 18.223], [7.1, 1.19, 23.348], [7.097, 10.434, 21.766], [7.567, 4.152, 17.92], [1.846, 10.394, 23.72], [3.616, 5.312, 19.685], [7.094, 7.907, 21.949], [5.32, 9.234, 20.091], [1.801, 9.709, 20.06], [8.956, 7.204, 13.383], [3.659, 10.494, 19.555], [1.742, 3.024, 17.989], [5.456, 7.845, 18.35], [0.212, 5.467, 19.647], [3.585, 5.184, 21.757], [1.868, 4.678, 14.306], [8.85, 3.772, 22.241], [8.844, 5.147, 23.708], [1.825, 3.942, 20.077], [5.42, 3.979, 20.012], [8.852, 10.394, 23.718], [5.347, 10.395, 23.721], [5.344, 9.025, 22.248], [7.21, 5.238, 19.644], [3.594, 10.433, 21.764], [3.755, 9.12, 18.023], [0.099, 2.657, 21.959], [3.59, 6.435, 23.342], [1.847, 3.774, 22.245], [10.428, 0.047, 19.651], [0.099, 10.435, 21.76], [0.093, 7.909, 21.952], [5.351, 2.337, 23.768], [1.839, 7.588, 23.772], [8.851, 3.954, 20.149], [7.055, 9.186, 18.17], [5.19, 4.443, 16.497], [3.598, 1.188, 23.348], [8.668, 1.246, 19.688], [10.06, 9.619, 17.913], [5.743, 5.342, 13.08], [1.85, 2.337, 23.775], [5.345, 7.585, 23.77], [7.223, 6.667, 18.019], [3.823, 6.451, 17.949], [7.092, 6.438, 23.337], [1.733, 3.249, 15.866], [7.09, 5.183, 21.752], [7.63, 5.582, 12.719], [8.845, 9.025, 22.244], [0.099, 1.186, 23.348], [8.824, 9.19, 20.118], [0.036, 4.184, 18.047], [8.877, 7.928, 18.346], [7.101, 2.658, 21.954], [8.84, 7.587, 23.769], [4.612, 7.113, 11.135], [1.98, 6.463, 19.927], [1.843, 9.025, 22.245], [3.592, 7.908, 21.958], [0.49, 1.758, 18.91], [5.44, 6.528, 19.85], [1.844, 5.145, 23.719], [8.848, 2.338, 23.775], [7.107, 1.625, 17.634], [0.093, 6.439, 23.342], [9.198, 7.857, 16.06], [8.966, 8.383, 11.815], [3.874, 10.209, 15.58], [2.581, 6.596, 13.083], [2.941, 5.776, 15.618], [8.17, 5.621, 14.973], [2.544, 8.369, 14.371], [10.087, 2.12, 11.016], [8.888, 6.499, 19.852], [9.449, 10.13, 16.01], [1.143, 1.441, 15.017], [9.559, 1.616, 16.628], [0.546, 10.024, 14.797], [4.993, 2.607, 18.059], [1.914, 8.021, 17.974], [3.127, 1.455, 18.265], [6.934, 5.408, 16.434], [5.332, 1.234, 19.568]]}, "structure_after_r2SCAN": {"cell_angstrom": [10.5, 10.5, 29.0], "elements": "O Si O O O Si Si Si Si O O Si O O O O Si O O O O O O Si O Si O O O O O Si O O O O Si O O Si O O Si O Si Si O O O Si Si Si Si O Si Si O Si O O O Si Si O O O O O O O O O O Hf O O O Hf Hf Hf O O O Hf O O O O Hf Hf Hf Hf O Hf Hf O O O O O Hf Hf O O O Hf Hf Hf O O O O O O O Hf O O O O O O O Hf O O Hf Hf Hf O O Hf O O O O Hf O O O O O O Hf O Sc Hg O O O Hg O O Sc Hg O O Sc Hg O Sc O", "tags": "100111011111110000011000110101110111101010111000010100011101000001110001222211122121211111112122112221212221222211121112211212122111221122112212111111111111111111", "positions_angstrom": [[5.202, 0.704, 15.951], [4.524, 10.298, 5.888], [1.972, 4.996, 6.434], [3.318, 0.006, 9.85], [2.444, 5.788, 10.656], [7.18, 2.193, 13.157], [3.104, 3.962, 7.004], [3.209, 6.957, 11.483], [6.858, 0.591, 15.788], [1.043, 9.185, 9.693], [0.988, 2.764, 13.028], [2.108, 9.852, 10.703], [3.668, 3.157, 17.988], [7.423, 4.846, 10.805], [4.598, 0.019, 7.526], [3.506, 0.895, 5.225], [0.924, 6.164, 6.899], [7.426, 4.479, 6.281], [9.435, 8.549, 8.598], [3.43, 3.7, 13.351], [8.088, 3.493, 12.98], [1.912, 10.171, 6.83], [0.801, 6.593, 8.468], [9.848, 1.529, 6.232], [7.214, 1.836, 14.776], [9.44, 6.245, 14.738], [3.828, 8.836, 5.664], [9.737, 9.972, 12.121], [4.62, 3.964, 6.337], [1.901, 3.166, 10.481], [6.746, 6.626, 9.08], [0.169, 7.813, 9.366], [3.237, 8.404, 8.183], [7.753, 1.053, 12.179], [5.518, 6.37, 16.042], [2.664, 8.528, 11.509], [4.33, 5.237, 16.201], [7.57, 10.186, 7.481], [0.387, 5.585, 14.513], [2.565, 8.672, 6.708], [1.721, 0.631, 11.627], [9.697, 3.078, 6.639], [1.096, 2.176, 11.523], [7.557, 9.757, 15.281], [6.014, 7.584, 10.194], [2.15, 1.126, 6.108], [9.974, 0.565, 7.546], [9.91, 5.659, 6.515], [6.497, 2.114, 6.868], [2.996, 4.344, 10.086], [7.138, 0.727, 6.298], [9.07, 0.693, 11.303], [8.919, 4.444, 6.987], [8.658, 4.427, 8.606], [4.135, 9.626, 8.811], [7.255, 5.061, 9.242], [5.452, 8.954, 9.512], [4.764, 3.805, 12.489], [6.092, 4.233, 8.483], [5.642, 2.453, 12.704], [2.488, 2.455, 7.004], [8.942, 10.105, 8.364], [6.124, 3.7, 6.94], [1.508, 7.546, 6.225], [8.492, 1.073, 5.453], [7.071, 7.733, 11.41], [8.58, 0.141, 9.851], [10.16, 7.202, 10.745], [3.309, 4.565, 8.47], [6.03, 0.002, 5.352], [0.724, 1.404, 5.375], [4.355, 3.986, 10.916], [3.708, 1.744, 21.737], [5.458, 2.861, 22.019], [0.212, 4.271, 21.537], [5.452, 4.232, 23.488], [0.235, 6.135, 17.918], [7.149, -0.739, 19.393], [9.11, 1.88, 18.047], [7.211, 0.278, 23.128], [7.209, 9.521, 21.546], [7.58, 3.314, 17.706], [1.957, 9.481, 23.5], [3.768, 4.513, 19.474], [7.206, 6.995, 21.729], [5.377, 8.335, 19.823], [1.916, 8.824, 19.804], [8.936, 6.884, 13.305], [3.766, 9.622, 19.395], [1.897, 2.227, 17.938], [5.632, 7.006, 18.114], [0.305, 4.648, 19.446], [3.697, 4.272, 21.537], [1.821, 4.127, 14.341], [8.962, 2.859, 22.021], [8.955, 4.234, 23.488], [1.942, 3.069, 19.858], [5.558, 3.084, 19.796], [8.964, 9.482, 23.498], [5.459, 9.482, 23.501], [5.456, 8.112, 22.028], [7.336, 4.417, 19.437], [3.706, 9.52, 21.544], [3.839, 8.324, 17.694], [0.211, 1.744, 21.739], [3.702, 5.523, 23.122], [1.959, 2.862, 22.025], [10.548, -0.78, 19.459], [0.21, 9.522, 21.54], [0.205, 6.996, 21.732], [5.462, 1.424, 23.548], [1.951, 6.675, 23.552], [8.96, 3.094, 19.909], [7.185, 8.403, 17.924], [5.162, 3.854, 16.06], [3.71, 0.275, 23.128], [8.767, 0.405, 19.452], [10.13, 8.873, 17.721], [5.674, 5.05, 13.049], [1.961, 1.424, 23.555], [5.457, 6.672, 23.55], [7.347, 5.841, 17.771], [3.979, 5.684, 17.772], [7.204, 5.525, 23.117], [1.864, 2.655, 15.793], [7.201, 4.27, 21.533], [7.548, 5.33, 12.661], [8.957, 8.112, 22.024], [0.211, 0.273, 23.128], [8.926, 8.347, 19.901], [0.148, 3.362, 17.864], [8.988, 7.133, 18.134], [7.213, 1.745, 21.734], [8.952, 6.674, 23.549], [4.7, 6.927, 10.9], [2.085, 5.602, 19.663], [1.955, 8.112, 22.025], [3.704, 6.995, 21.738], [0.588, 0.918, 18.685], [5.598, 5.656, 19.63], [1.955, 4.232, 23.499], [8.96, 1.425, 23.555], [7.176, 0.844, 17.411], [0.205, 5.526, 23.122], [9.276, 7.325, 15.926], [8.933, 8.227, 11.822], [3.837, 9.634, 15.899], [3.003, 6.565, 13.069], [2.905, 5.371, 15.52], [8.252, 5.152, 14.853], [1.996, 7.974, 14.055], [10.077, 1.926, 11.0], [8.994, 5.667, 19.637], [9.439, 9.48, 15.88], [1.298, 0.878, 14.966], [9.681, 0.917, 16.375], [0.808, 9.386, 14.89], [5.194, 1.825, 18.056], [1.998, 7.138, 17.66], [3.262, 0.602, 18.092], [6.989, 4.55, 16.193], [5.454, 0.345, 19.419]]}, "run_times": ["melt and quench of 2 cells with the learned potential PET-MAD, 64 runs (162 atoms): 2,800 to 8,957 s each on 4 vCPUs (AMD EPYC, Intel Xeon).", "r²SCAN relaxation, 122 runs (162 atoms): 133 to 1,452 s each on 16 vCPUs (AMD EPYC, Intel Xeon).", "HSE06 single point, 2 runs (162 atoms): 422 to 810 s each on 16 vCPUs (AMD EPYC, Intel Xeon)."]}